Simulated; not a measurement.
{"material": "amorphous SiO₂/largely crystalline HfO₂ with an oxide layer of Ga", "family": "dipole layers between amorphous silica and largely crystalline hafnia", "design": {"dopant": "Ga", "codopant": null, "share": 50}, "added_cations_1e14_per_cm2": {"Ga": 7.26}, "method": "Learned potentials made this structure. NEP89 quenched the two films, and PET-MAD relaxed them, and then, with every mass set to 25 u, melted the middle of the stack at 5000 K, held it at 3200 K for 4.5 ps, cooled it to 1400 K in 9 ps and then to 100 K, and relaxed it. r²SCAN at 500 eV (PAW, Γ point, dipole correction) then relaxed it for up to 12 steps, towards 0.12 eV/Å. Atoms tagged 0 stayed where the potentials put them, and those tagged 2 moved as one body. The undoped stacks' and crystalline oxides' values were calculated beforehand in the DFT code, with the same PAW files. A threshold shift is the vacuum step of a blank, which is the same stack with a layer of HfO₂, less this stack's.", "check_against_measurements": "This method missed its check: for six elements, differences between mean shifts were 0.32 V off, where 0.25 was allowed and predicting no change gives 0.44. That supports a large change's direction, and not its size. The other quantities are unchecked. No measured shift was compared for Ga.", "limits": "There is no silicon channel, gate metal or fixed charge, and the layer was put at the interface by hand. The potentials have no explicit long-range electrostatics. PET-MAD's energies favour large dipoles more than r²SCAN's do, so it probably exaggerates differences between layers. The slab's free faces can set its gap. The melt's height is fixed by an assumed volume for each oxide, which the added thickness mostly repeats.", "note": "This is one small glass. Its step scatters from glass to glass by 0.6 to 1.2 V, depending on the layer, so only the mean of many is a prediction. A state's shares are as the DFT code divides it among the atoms, and another division would give other shares.", "zero_of_the_shifts": "The blank only adds HfO₂ to HfO₂, which should shift nothing, yet its vacuum step lies 0.26 ± 0.05 V from that of the stack with no layer, for an unknown cause. So the zero of these shifts is unsure by about that much, and those from the blank were mostly more negative than the measured ones.", "threshold_shift_of_all_cells_V": {"mean": 0.137, "standard_error": 0.067, "cells": 128, "mean_from_the_stack_with_no_layer": 0.402}, "r2SCAN": {"vacuum_step_hafnia_less_silica_eV": -1.927, "slab_gap_eV": 3.918, "highest_filled_state_shares": {"O": 0.94, "Si": 0.01, "Hf": 0.01, "Ga": 0.04}, "lowest_empty_state_shares": {"O": 0.52, "Si": 0.02, "Hf": 0.24, "Ga": 0.22}, "threshold_shift_V": 0.921, "largest_force_left_eV_per_angstrom": 0.068, "dopants": {"Ga": {"effective_coordination_number": 3.61, "oxygen_bond_angstrom": 1.829, "share_of_its_oxygens_on_Si": 0.29, "share_of_its_oxygens_on_Hf": 0.62}}, "Si_O_Si_bridges": 41, "oxygens_on_one_Si": 14, "O_O_bonds": 0}, "structure_from_the_learned_potentials": {"cell_angstrom": [10.5, 10.5, 29.0], "elements": "O Si O Si O O O O O O Si O Si O O O O Si O Si O O O Si O O Si O O O O Si Si Si O O Si O Si O O O O O O O Si Si Si O Si O Si Si O Si O O O O Si O Si Si O O O O O O Si O O Hf O O Hf Hf Hf Hf O Hf O O Hf O Hf Hf Hf Hf O Hf O O O Hf O O Hf Hf O O O O O O O O O O O Hf Hf O O O O O Hf O Hf Hf O Hf Hf O O O Hf O O O O O O O Hf O O O O O O O O O O Ga Ga Ga O Ga O Ga O Ga O O O O Ga Ga O O", "tags": "01110011101001001010010001100110000011100011000111010000011110111111101121121222211212222111122112211222212212121121222121121112222112111112121111111111111111111111", "positions_angstrom": [[3.092, 1.121, 7.818], [8.767, 9.721, 10.296], [5.261, 6.104, 10.105], [5.489, 0.97, 10.84], [2.183, 6.984, 6.027], [3.866, 6.94, 8.067], [1.873, 2.256, 9.794], [9.821, 8.685, 9.542], [3.516, 2.006, 14.921], [9.058, 6.115, 8.736], [2.935, 10.036, 11.076], [5.565, 9.463, 7.66], [1.804, 0.98, 8.783], [10.284, 6.552, 10.96], [3.583, 2.873, 6.004], [0.832, 9.074, 6.665], [8.894, 0.864, 9.996], [8.568, 6.41, 7.226], [2.02, 10.153, 9.719], [7.041, 9.083, 8.221], [3.903, 4.361, 8.301], [10.458, 9.004, 18.616], [1.005, 6.893, 8.338], [4.42, 4.039, 6.787], [9.868, 6.897, 6.336], [5.689, 7.605, 12.462], [7.798, 3.329, 15.186], [9.535, 0.22, 5.657], [8.294, 2.97, 8.286], [2.529, 0.904, 11.953], [6.432, 0.746, 12.163], [8.001, 0.454, 6.19], [0.483, 0.132, 6.392], [3.167, 1.306, 6.213], [6.786, 10.088, 5.452], [8.024, 4.979, 6.603], [2.78, 5.208, 11.752], [4.238, 5.483, 12.402], [6.918, 3.651, 12.388], [7.524, 7.674, 7.468], [7.779, 2.079, 6.011], [0.487, 0.898, 7.839], [7.299, 9.109, 9.807], [7.974, 3.234, 13.56], [7.997, 10.326, 7.719], [5.934, 3.531, 6.993], [3.774, 6.914, 6.423], [7.84, 2.091, 9.658], [2.823, 2.284, 11.12], [2.696, 8.739, 11.949], [7.532, 3.424, 6.935], [2.196, 9.917, 14.661], [3.947, 5.738, 9.174], [5.308, 9.598, 6.063], [4.627, 8.132, 5.711], [0.841, 7.464, 6.814], [4.285, 0.281, 5.645], [6.392, 1.333, 9.521], [4.425, 2.239, 10.85], [8.859, 9.603, 11.887], [1.527, 8.622, 18.514], [4.343, 5.45, 5.959], [10.211, 7.074, 9.431], [5.564, 6.165, 11.712], [7.573, 3.042, 10.99], [1.775, 6.162, 12.49], [2.48, 3.625, 11.94], [2.72, 5.593, 10.193], [9.381, 3.208, 15.671], [1.712, 0.873, 5.58], [0.195, 6.506, 12.536], [5.506, 3.253, 13.102], [3.668, 3.146, 21.541], [6.054, 8.382, 17.426], [10.294, 6.253, 18.774], [8.868, 8.392, 23.496], [3.016, 6.017, 15.932], [10.165, 3.141, 23.124], [2.254, 8.393, 22.023], [4.917, 3.141, 23.126], [6.389, 10.141, 21.734], [6.701, 1.474, 17.817], [3.239, 7.44, 14.534], [8.917, 6.64, 21.538], [8.903, 10.178, 19.326], [8.868, 1.394, 23.496], [10.165, 6.64, 23.124], [10.166, 10.14, 23.125], [7.502, 1.391, 22.02], [0.522, 4.108, 14.667], [2.326, 8.29, 19.931], [3.946, 3.146, 19.384], [4.601, 4.757, 15.716], [8.917, 10.14, 21.538], [3.619, 8.394, 23.499], [6.028, 4.872, 17.292], [6.846, 5.258, 12.076], [3.619, 4.898, 23.5], [2.253, 4.894, 22.024], [3.73, 6.662, 19.267], [2.522, 4.616, 14.44], [0.809, 4.892, 23.546], [3.619, 1.394, 23.498], [8.869, 4.893, 23.497], [1.14, 6.643, 21.735], [8.89, 0.298, 14.49], [8.919, 3.142, 21.538], [6.062, 8.39, 23.544], [0.781, 1.207, 16.304], [6.39, 3.141, 21.735], [8.977, 1.187, 17.69], [4.916, 10.14, 23.125], [1.068, 1.464, 18.312], [7.917, 8.444, 19.95], [6.061, 1.391, 23.547], [0.195, 3.358, 18.55], [1.14, 3.142, 21.737], [1.14, 10.143, 21.736], [7.503, 4.891, 22.02], [7.663, 1.342, 19.851], [2.252, 1.393, 22.024], [8.554, 6.614, 19.398], [2.201, 7.331, 17.718], [7.502, 8.392, 22.021], [3.936, 10.378, 19.386], [2.407, 4.983, 19.588], [4.814, 8.505, 19.097], [3.668, 10.143, 21.54], [4.916, 6.641, 23.124], [6.389, 6.641, 21.733], [3.668, 6.644, 21.54], [8.013, 4.823, 19.991], [7.254, 9.9, 17.916], [0.811, 8.392, 23.548], [4.956, 4.947, 19.287], [2.535, 1.429, 19.922], [8.912, 2.961, 19.421], [1.266, 5.095, 16.494], [0.811, 2.404, 13.848], [0.811, 1.391, 23.548], [2.718, 2.613, 17.775], [6.061, 4.89, 23.546], [7.463, 3.396, 18.101], [10.268, 1.173, 19.814], [7.204, 4.723, 15.694], [5.844, 8.427, 15.483], [7.136, 6.701, 17.864], [4.955, 7.902, 14.052], [0.976, 5.001, 18.317], [3.976, 1.771, 16.635], [5.108, 1.49, 19.586], [1.857, 8.571, 13.564], [7.068, 2.008, 15.834], [4.144, 3.673, 14.206], [4.82, 0.283, 17.376], [1.796, 1.121, 14.611], [4.511, 10.18, 10.665], [4.568, 6.559, 17.347], [10.077, 5.276, 13.396], [0.199, 7.862, 13.399], [7.995, 0.248, 12.971], [9.45, 1.278, 15.876], [5.142, 2.962, 17.525], [2.248, 10.074, 18.151]]}, "structure_after_r2SCAN": {"cell_angstrom": [10.5, 10.5, 29.0], "elements": "O Si O Si O O O O O O Si O Si O O O O Si O Si O O O Si O O Si O O O O Si Si Si O O Si O Si O O O O O O O Si Si Si O Si O Si Si O Si O O O O Si O Si Si O O O O O O Si O O Hf O O Hf Hf Hf Hf O Hf O O Hf O Hf Hf Hf Hf O Hf O O O Hf O O Hf Hf O O O O O O O O O O O Hf Hf O O O O O Hf O Hf Hf O Hf Hf O O O Hf O O O O O O O Hf O O O O O O O O O O Ga Ga Ga O Ga O Ga O Ga O O O O Ga Ga O O", "tags": "01110011101001001010010001100110000011100011000111010000011110111111101121121222211212222111122112211222212212121121222121121112222112111112121111111111111111111111", "positions_angstrom": [[3.092, 1.121, 7.818], [8.797, 9.703, 10.252], [5.285, 6.059, 10.07], [5.511, 0.902, 10.741], [2.183, 6.984, 6.027], [3.866, 6.94, 8.067], [1.856, 2.246, 9.804], [9.84, 8.683, 9.482], [3.516, 1.974, 14.723], [9.058, 6.115, 8.736], [2.971, 9.99, 11.018], [5.565, 9.463, 7.66], [1.804, 0.98, 8.783], [10.274, 6.56, 10.939], [3.583, 2.873, 6.004], [0.832, 9.074, 6.665], [8.919, 0.847, 9.974], [8.568, 6.41, 7.226], [2.022, 10.141, 9.696], [7.041, 9.083, 8.221], [3.903, 4.361, 8.301], [10.422, 8.952, 18.381], [1.005, 6.893, 8.338], [4.42, 4.039, 6.787], [9.868, 6.897, 6.336], [5.753, 7.61, 12.366], [7.793, 3.243, 15.041], [9.535, 0.22, 5.657], [8.294, 2.97, 8.286], [2.6, 0.863, 11.919], [6.439, 0.69, 12.073], [8.001, 0.454, 6.19], [0.483, 0.132, 6.392], [3.167, 1.306, 6.213], [6.786, 10.088, 5.452], [8.024, 4.979, 6.603], [2.809, 5.2, 11.746], [4.261, 5.531, 12.395], [6.924, 3.618, 12.284], [7.524, 7.674, 7.468], [7.779, 2.079, 6.011], [0.487, 0.898, 7.839], [7.315, 9.096, 9.801], [7.983, 3.137, 13.423], [7.997, 10.326, 7.719], [5.934, 3.531, 6.993], [3.774, 6.914, 6.423], [7.852, 2.049, 9.606], [2.874, 2.246, 11.071], [2.738, 8.676, 11.872], [7.532, 3.424, 6.935], [2.241, 9.898, 14.52], [3.947, 5.738, 9.174], [5.308, 9.598, 6.063], [4.627, 8.132, 5.711], [0.841, 7.464, 6.814], [4.285, 0.281, 5.645], [6.423, 1.268, 9.436], [4.448, 2.168, 10.716], [8.91, 9.562, 11.837], [1.488, 8.555, 18.291], [4.343, 5.45, 5.959], [10.214, 7.073, 9.411], [5.607, 6.154, 11.664], [7.551, 3.023, 10.893], [1.748, 6.108, 12.459], [2.623, 3.594, 11.912], [2.729, 5.602, 10.196], [9.37, 3.119, 15.536], [1.712, 0.873, 5.58], [0.172, 6.479, 12.506], [5.5, 3.214, 12.947], [3.622, 3.077, 21.324], [6.047, 8.305, 17.266], [10.29, 6.223, 18.588], [8.822, 8.324, 23.278], [3.002, 5.969, 15.775], [10.119, 3.072, 22.906], [2.208, 8.325, 21.805], [4.871, 3.073, 22.908], [6.343, 10.073, 21.516], [6.654, 1.403, 17.623], [3.24, 7.406, 14.417], [8.871, 6.572, 21.32], [8.874, 10.111, 19.119], [8.822, 1.326, 23.278], [10.119, 6.572, 22.906], [10.12, 10.072, 22.907], [7.456, 1.323, 21.802], [0.507, 4.032, 14.541], [2.263, 8.209, 19.716], [3.92, 3.093, 19.18], [4.604, 4.723, 15.545], [8.871, 10.072, 21.321], [3.573, 8.326, 23.282], [6.018, 4.81, 17.096], [6.874, 5.235, 12.034], [3.573, 4.83, 23.282], [2.207, 4.826, 21.806], [3.698, 6.611, 19.069], [2.507, 4.557, 14.318], [0.763, 4.823, 23.328], [3.573, 1.326, 23.281], [8.822, 4.825, 23.279], [1.094, 6.575, 21.517], [8.852, 0.192, 14.402], [8.873, 3.073, 21.32], [6.016, 8.322, 23.326], [0.813, 1.182, 16.101], [6.344, 3.072, 21.517], [8.993, 1.122, 17.51], [4.87, 10.072, 22.907], [1.035, 1.403, 18.12], [7.868, 8.372, 19.729], [6.015, 1.323, 23.329], [0.164, 3.301, 18.381], [1.093, 3.073, 21.519], [1.094, 10.075, 21.518], [7.457, 4.823, 21.803], [7.627, 1.274, 19.639], [2.206, 1.324, 21.807], [8.536, 6.548, 19.187], [2.181, 7.278, 17.495], [7.456, 8.324, 21.803], [3.904, 10.322, 19.172], [2.368, 4.921, 19.399], [4.786, 8.447, 18.928], [3.622, 10.074, 21.323], [4.87, 6.572, 22.906], [6.343, 6.573, 21.516], [3.622, 6.576, 21.322], [7.98, 4.766, 19.769], [7.223, 9.852, 17.724], [0.764, 8.323, 23.33], [4.916, 4.892, 19.095], [2.497, 1.365, 19.709], [8.875, 2.892, 19.216], [1.242, 5.027, 16.337], [0.785, 2.359, 13.65], [0.764, 1.322, 23.33], [2.677, 2.573, 17.579], [6.015, 4.822, 23.328], [7.427, 3.317, 17.904], [10.236, 1.108, 19.628], [7.209, 4.65, 15.521], [5.811, 8.422, 15.346], [7.131, 6.625, 17.654], [4.928, 7.921, 13.904], [0.937, 4.938, 18.141], [3.929, 1.729, 16.444], [5.067, 1.431, 19.411], [1.867, 8.523, 13.474], [7.02, 1.941, 15.663], [4.144, 3.645, 14.042], [4.766, 0.244, 17.194], [1.823, 1.09, 14.367], [4.537, 10.108, 10.584], [4.558, 6.515, 17.171], [10.037, 5.246, 13.346], [0.205, 7.829, 13.377], [7.987, 0.194, 12.877], [9.484, 1.199, 15.712], [5.103, 2.904, 17.337], [2.21, 10.008, 17.952]]}, "run_times": ["melt and quench of 2 cells with the learned potential PET-MAD, 64 runs (164 atoms): 2,658 to 6,344 s each on 4 vCPUs (AMD EPYC, Intel Xeon).", "r²SCAN relaxation, 128 runs (164 atoms): 89 to 1,094 s each on 16 vCPUs (AMD EPYC, Intel Xeon).", "HSE06 single point, 4 runs (164 atoms): 358 to 728 s each on 16 vCPUs (AMD EPYC, Intel Xeon)."]}